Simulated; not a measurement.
{"step": "SiH2Cl* → SiH2* + Cl*", "face": "MnP-type RhSi(011)", "about": "Part of a network of reactions for the thermal atomic layer deposition of RhSi on itself. The slab was cut from the crystal at rev-vdW-DF2's lattice (a = 5.570, b = 3.107, c = 6.393 Å), and is 7.0 Å thick, with its lowest 50% of atoms held and Si outermost. In rev-vdW-DF2 it had the lowest surface energy of 38 endings of 9 low-index faces that aren't polar, each in its smallest cell, at chemical potentials midway between those of the film's equilibria with its two neighbouring solids. In rev-vdW-DF2's tests of this slab with Cl, CO and an adatom, a finer k-mesh than the energies' moved an energy of adsorption by up to 0.02 eV (1.2%), and more held layers by 0.05 eV (3.8%), where the percentages are of those energies' mean size. The film is taken to be this form of the crystal, though it may grow in another, or be amorphous.", "method": "Plane-wave PAW DFT in our DFT code. rev-vdW-DF2 made the structures and vibrations, from starts that learned potentials proposed, and r²SCAN+rVV10, optB88-vdW and RPBE are single points on those structures. optB88-vdW is close kin to rev-vdW-DF2, so their agreement shows little, and RPBE has no dispersion, so it binds large fragments too weakly. A star marks what is adsorbed. Each fragment is alone in its cell on a clean face, where a film that grows is crowded and rough. Energies are electronic, with no zero-point energy unless they say so. The slab is Rh48Si48, with its lowest 48 atoms held, in a cell of 1.58 nm² by 22.5 Å, with a dipole correction. Its k-mesh is 2×2 shifted for structures and 2×2 shifted for energies, which are extrapolated from a Gaussian smearing of 0.2 eV. Each energy had a search for lower electronic states. rev-vdW-DF2's also tested for a magnet, and the other methods have spin only where it found one. Wavenumbers are with the slab held still, so by the reduced mass the stretch of a bond to one of its atoms is too low, by up to about half where that atom is much the lighter. Reactants and products are each at their lowest found, and apart, from runs that aren't among those timed here. Atoms count as bonded within 1.22 times the sum of their covalent radii plus 0.1 Å, and hollows of different stacking aren't told apart.", "search": "The learned potential PET-MAD began 18 scans and 40 guesses with the bonds half made, and refined the lowest, which it also tried at 24 other places. Another learned potential climbed from 32 copies of the lowest tops. DFT tried 2 of the lowest paths, and a lower one may exist. Moves between sites and conformers are taken to be faster than the step. One calculator jumped between all these structures, which is the likely cause of any warning on its trajectory's energy.", "known_errors": ["Against 15 barriers of small molecules on Ru, Rh, Ir and NiAl, derived from measurements (three are those of functionals that match molecular beams, one of them RPBE), the mean absolute error was 0.41 eV (46% of the mean size) in rev-vdW-DF2, 0.50 (55%) in r²SCAN+rVV10, 0.35 (39%) in optB88-vdW and 0.16 (18%) in RPBE. On average rev-vdW-DF2 put the 7 from the gas 0.56 eV (77%) too low, the 5 splittings on the surface 0.29 eV (31%) too low and the 3 recombinations 0.28 eV (22%) too high. In rev-vdW-DF2, 29 differences between them of over 0.2 eV (0.87 on average) were 58% off, and 86% had the right sign. So rev-vdW-DF2 missed our pass mark (0.2 eV and 25%, with differences under 50% off and 85% right in sign). RPBE met it. Trends between faces are barely tested. No measured case had a halogen, a precursor or a large ligand, or was on Mo or a silicide.", "A random 162 steps were searched again on PET-MAD alone, about three times as hard and from another seed. In rev-vdW-DF2 its top was over 0.1 eV lower (about 14% of a typical barrier) in 24, and that much higher in 11. Only 10 of the lower ones were converged saddles that lead to the products, and those were at most 0.5 eV lower.", "As a test of the program alone, VASP made r²SCAN+rVV10 single points on the same structures for 1099 steps of smaller fragments without spin. Its barriers differed from our DFT code's by a mean 0.004 eV (0.6% of their mean size), and by at most 0.03."], "outcome": "The top is a saddle that was converged on DFT's forces, with a negative curvature along its mode. DFT relaxations from its two sides gave the structures before and after it. Those could stop at 0.05 eV/Å, so either may be a shelf and no true minimum.", "top_above_the_reactants_eV": {"rev-vdW-DF2": 0.1, "r²SCAN+rVV10": 0.12, "optB88-vdW": 0.07, "RPBE": 0.11, "range": "0.05 eV, of values near zero (0.05 eV without RPBE)"}, "reaction_energy_eV": {"rev-vdW-DF2": -0.14, "r²SCAN+rVV10": -0.15, "optB88-vdW": -0.2, "RPBE": -0.21, "range": "0.07 eV, 40% of their mean size (0.06 eV without RPBE)", "signs": "agree"}, "rates": {"about": "By transition-state theory, at kT/h over the highest in free energy of the top and the two sides, with no tunnelling, diffusion or count of equivalent paths. Where two fragments meet, a constant is per site, and is to be multiplied by both coverages. The adsorbate's atoms vibrate harmonically on a rigid slab, with imaginary modes and those under 50 cm⁻¹ raised to that, which understates the entropy of what is loosely bound.", "°C": [200, 300, 400], "forward": {"rev-vdW-DF2_zero_point_change_to_the_top_eV": -0.01, "rev-vdW-DF2_prefactor_over_the_top_at_300_°C_per_s": "6.2e+12", "log10_rate_constant_per_s": {"rev-vdW-DF2": [11.8, 12.0, 12.1], "r²SCAN+rVV10": [11.6, 11.9, 12.0], "optB88-vdW": [12.1, 12.3, 12.4], "RPBE": [11.7, 12.0, 12.1], "range": [0.5, 0.4, 0.4], "range_without_RPBE": [0.5, 0.4, 0.4]}}, "backward": {"rev-vdW-DF2_zero_point_change_to_the_top_eV": 0.0, "rev-vdW-DF2_prefactor_over_the_top_at_300_°C_per_s": "1.6e+12", "log10_rate_constant_per_s": {"rev-vdW-DF2": [9.7, 10.1, 10.5], "r²SCAN+rVV10": [9.4, 9.9, 10.3], "optB88-vdW": [9.4, 9.9, 10.2], "RPBE": [8.8, 9.4, 9.8], "range": [0.9, 0.7, 0.7], "range_without_RPBE": [0.3, 0.2, 0.3]}}}, "in_rev-vdW-DF2": {"apart": {"SiH2Cl*": "Si to 2 Rh; H to 1 Rh; Cl to 1 Si", "Cl*": "Cl to 1 Si", "SiH2*": "Si to 2 Rh"}, "along_the_path": {"before": {"eV_against_the_top_on_the_structures_mesh": -0.11, "parting_Si1–Cl4_Å": 2.23, "bonded": "Si to 2 Rh; H to 1 Rh; Cl to 1 Si"}, "top": {"eV_against_the_top_on_the_structures_mesh": 0.0, "parting_Si1–Cl4_Å": 2.59, "bonded": "Si to 2 Rh; Cl to 1 Si"}, "after": {"eV_against_the_top_on_the_structures_mesh": -0.23, "parting_Si1–Cl4_Å": 3.59, "bonded": "Si to 2 Rh; Cl to 1 Si"}}, "at_the_top": {"bonds_to_the_slab_Å": {"Si1–Rh(s)": [2.34, 2.49], "Cl4–Si(s)": [2.22]}, "own_bonds_Å": {"Si1–H2": 1.5, "Si1–H3": 1.5, "Si1–Cl4": 2.59}, "bader_charge_e": -0.09, "bader_charges_e": {"Si1": 1.84, "H2": -0.61, "H3": -0.64, "Cl4": -0.69}, "work_function_eV": {"clean": 4.84, "with_it": 4.83}, "d_band_centre_of_the_bonded_atoms_when_clean_eV": -2.06, "largest_move_of_a_slab_atom_Å": 0.19, "wavenumbers_cm-1": "81i 80 111 158 257 285 418 552 658 891 2071 2133", "structure_Å": "Si1 0.00 0.00 1.37; H2 0.20 -1.35 2.01; H3 0.48 1.02 2.35; Cl4 -2.36 -0.37 2.35; Rh(s) -0.80 0.75 -0.69; Rh(s) 1.23 -1.16 -0.46; Si(s) -2.80 -0.40 0.17"}}, "run_times": ["a search for a fragment's poses with the learned potential PET-MAD (100 atoms): 187 s on 16 vCPUs (AMD EPYC).", "a search for a step's saddles with the learned potential PET-MAD (100 atoms): 513 s on 16 vCPUs (AMD EPYC).", "rev-vdW-DF2 search for a saddle and its ends in our DFT code, with the learned potential PET-MAD choosing the steps (100 atoms): 627 s on 16 vCPUs (AMD EPYC).", "rev-vdW-DF2 relaxation of a slab in our DFT code (96 atoms): 34 s on 16 vCPUs (AMD EPYC).", "rev-vdW-DF2 single point on a slab in our DFT code, with a search for lower electronic states, 3 runs (96 to 100 atoms): 20 to 284 s each on 16 vCPUs (AMD EPYC).", "r²SCAN+rVV10 single point on a slab in our DFT code, with a search for lower electronic states, 2 runs (96 to 100 atoms): 98 to 320 s each on 16 vCPUs (AMD EPYC, Intel Xeon).", "optB88-vdW single point on a slab in our DFT code, with a search for lower electronic states, 2 runs (96 to 100 atoms): 34 to 129 s each on 16 vCPUs (AMD EPYC, Intel Xeon).", "RPBE single point on a slab in our DFT code, with a search for lower electronic states, 2 runs (96 to 100 atoms): 19 to 26 s each on 16 vCPUs (AMD EPYC, Intel Xeon).", "searches for saddles and their ends with a learned potential, and not DFT (100 atoms): 18 s on one shared H100.", "rev-vdW-DF2 force constants of an adsorbate by finite differences in our DFT code (100 atoms): 502 s on 16 vCPUs (Intel Xeon)."]}